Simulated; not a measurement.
{"series": "Competing phases: rutile TiO₂ with n times 2 La for Ti and 1 Mo for Ti, in the lowest arrangement found, stress-free", "what_changes": "the share", "about": "These values are gathered from the members' own records, and the series may have further members that aren't given here. A pair of members is compared in the methods that have both. The methods disagree on it if two put it in opposite orders, each by more than any stated margin, and it's otherwise too close to tell if one is within that margin. Signs are counted likewise. A percentage is null where the mean size is within the margin. Agreement between methods doesn't show that they're right.", "quantities": [{"quantity": "the anatase phase's energy over the rutile one's, in meV per formula unit", "methods_and_checks": [{"for": ["n = 0"], "about": "DFT in VASP at 0 K, in small ordered cells, from structures that the learned potential PET-MAD proposed. Each functional has its own relaxations, but for HSE06, which is on the r²SCAN+rVV10 structures. Of the checks against measurements that bear on such cells, r²SCAN+rVV10 passed none and missed 1, as the members' records say. Every method here puts undoped anatase, brookite and α-PbO₂-type TiO₂ below rutile, though all three are measured to lie above it."}, {"for": ["n = 1 in 8 formula units, Ti₅La₂MoO₁₆"], "about": "DFT in VASP at 0 K, in small ordered cells, from structures that the learned potential PET-MAD proposed. Each functional has its own relaxations, but for HSE06, which is on the r²SCAN+rVV10 structures. Of the checks against measurements that bear on such cells, r²SCAN+rVV10 passed none and missed 1, as the members' records say. A doped cell is one arrangement in one shape of cell, either of which can decide the sign of a change. Every method here puts undoped anatase, brookite and α-PbO₂-type TiO₂ below rutile, though all three are measured to lie above it."}], "members": [{"member": "n = 0", "r²SCAN+rVV10": -4.3, "PBEsol": -62.8, "LDA": -34.6, "HSE06": -91.3}, {"member": "n = 1 in 8 formula units, Ti₅La₂MoO₁₆", "note": "As the cell repeats, its added Mo and La atoms form endless rows of sites under 4.7 Å apart. The rutile cell ends in another form in r²SCAN+rVV10 than in PBEsol and the LDA, so their values are for different structures, in which some distances differ by about 1.0 Å or more, even at one volume. The rutile cell is partly rebuilt, since in r²SCAN+rVV10 its framework has 2 bonds that the ideal phase lacks. The rutile cell is partly rebuilt, since in PBEsol and the LDA its framework has 4 bonds that the ideal phase lacks. The functionals end in different forms of the rutile cell, whose framework's bonds number 44 in r²SCAN+rVV10, 48 in PBEsol and 48 in the LDA. From some starts the learned potential relaxed the anatase cell into another structure, which it put about 14 meV per formula unit lower, so that cell is probably only metastable. The anatase cell is partly rebuilt, since its framework has 2 bonds that the ideal phase lacks. HSE06's energy for the rutile cell isn't for the form that r²SCAN+rVV10 kept, but for another of that functional's relaxed forms, which HSE06 puts 11 meV per formula unit lower.", "r²SCAN+rVV10": -127.7, "PBEsol": -133.7, "LDA": -144.8, "HSE06": -155.1}], "agreement": {"margin": 1.5, "all methods": {"on_each_member's_sign": {"agree": 2, "disagree": 0}, "on_each_pair's_order": {"agree": 1, "disagree": 0}}, "PBEsol against r²SCAN+rVV10": {"on_each_member's_sign": {"agree": 2, "disagree": 0}, "on_each_pair's_order": {"agree": 1, "disagree": 0}, "mean_difference": -32.2, "mean_absolute_difference_as_percent_of_the_mean_size": 48.9, "mean_absolute_difference_in_changes_between_members_as_percent_of_their_mean_size": 42.5}, "LDA against r²SCAN+rVV10": {"on_each_member's_sign": {"agree": 2, "disagree": 0}, "on_each_pair's_order": {"agree": 1, "disagree": 0}, "mean_difference": -23.7, "mean_absolute_difference_as_percent_of_the_mean_size": 35.9, "mean_absolute_difference_in_changes_between_members_as_percent_of_their_mean_size": 10.7}, "HSE06 against r²SCAN+rVV10": {"on_each_member's_sign": {"agree": 2, "disagree": 0}, "on_each_pair's_order": {"agree": 1, "disagree": 0}, "mean_difference": -57.2, "mean_absolute_difference_as_percent_of_the_mean_size": 86.7, "mean_absolute_difference_in_changes_between_members_as_percent_of_their_mean_size": 48.3}}}, {"quantity": "the α-PbO₂-type phase's energy over the rutile one's, in meV per formula unit", "methods_and_checks": [{"for": ["n = 0"], "about": "DFT in VASP at 0 K, in small ordered cells, from structures that the learned potential PET-MAD proposed. Each functional has its own relaxations, but for HSE06, which is on the r²SCAN+rVV10 structures. Of the checks against measurements that bear on such cells, r²SCAN+rVV10 passed none and missed 1, as the members' records say. Every method here puts undoped anatase, brookite and α-PbO₂-type TiO₂ below rutile, though all three are measured to lie above it."}, {"for": ["n = 1 in 8 formula units, Ti₅La₂MoO₁₆"], "about": "DFT in VASP at 0 K, in small ordered cells, from structures that the learned potential PET-MAD proposed. Each functional has its own relaxations, but for HSE06, which is on the r²SCAN+rVV10 structures. Of the checks against measurements that bear on such cells, r²SCAN+rVV10 passed none and missed 1, as the members' records say. A doped cell is one arrangement in one shape of cell, either of which can decide the sign of a change. Every method here puts undoped anatase, brookite and α-PbO₂-type TiO₂ below rutile, though all three are measured to lie above it."}], "members": [{"member": "n = 0", "r²SCAN+rVV10": -26.6, "PBEsol": -22.4, "LDA": -28.5, "HSE06": -6.2}, {"member": "n = 1 in 8 formula units, Ti₅La₂MoO₁₆", "note": "As the cell repeats, its added Mo and La atoms form endless rows of sites under 4.7 Å apart. The rutile cell ends in another form in r²SCAN+rVV10 than in PBEsol and the LDA, so their values are for different structures, in which some distances differ by about 1.0 Å or more, even at one volume. The rutile cell is partly rebuilt, since in r²SCAN+rVV10 its framework has 2 bonds that the ideal phase lacks. The rutile cell is partly rebuilt, since in PBEsol and the LDA its framework has 4 bonds that the ideal phase lacks. The functionals end in different forms of the rutile cell, whose framework's bonds number 44 in r²SCAN+rVV10, 48 in PBEsol and 48 in the LDA. The α-PbO₂-type cell is partly rebuilt, since its framework has 4 bonds that the ideal phase lacks. HSE06's energy for the rutile cell isn't for the form that r²SCAN+rVV10 kept, but for another of that functional's relaxed forms, which HSE06 puts 11 meV per formula unit lower.", "r²SCAN+rVV10": -251.0, "PBEsol": -208.3, "LDA": -274.6, "HSE06": -166.5}], "agreement": {"margin": 1.5, "all methods": {"on_each_member's_sign": {"agree": 2, "disagree": 0}, "on_each_pair's_order": {"agree": 1, "disagree": 0}}, "PBEsol against r²SCAN+rVV10": {"on_each_member's_sign": {"agree": 2, "disagree": 0}, "on_each_pair's_order": {"agree": 1, "disagree": 0}, "mean_difference": 23.4, "mean_absolute_difference_as_percent_of_the_mean_size": 16.9, "mean_absolute_difference_in_changes_between_members_as_percent_of_their_mean_size": 17.2}, "LDA against r²SCAN+rVV10": {"on_each_member's_sign": {"agree": 2, "disagree": 0}, "on_each_pair's_order": {"agree": 1, "disagree": 0}, "mean_difference": -12.8, "mean_absolute_difference_as_percent_of_the_mean_size": 9.2, "mean_absolute_difference_in_changes_between_members_as_percent_of_their_mean_size": 9.7}, "HSE06 against r²SCAN+rVV10": {"on_each_member's_sign": {"agree": 2, "disagree": 0}, "on_each_pair's_order": {"agree": 1, "disagree": 0}, "mean_difference": 52.5, "mean_absolute_difference_as_percent_of_the_mean_size": 37.8, "mean_absolute_difference_in_changes_between_members_as_percent_of_their_mean_size": 28.6}}}]}